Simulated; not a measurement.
{"material": "ZrSi₂ on β-Ga₂O₃(001)", "family": "contacts to zinc oxide and gallium oxide", "design": {"semiconductor": "beta-Ga2O3", "face": "(001)", "contact": "ZrSi2"}, "name": "ZrSi₂ on β-Ga₂O₃(001)", "semiconductor": "beta-Ga2O3", "semiconductor_face": "(001)", "contact": "ZrSi2", "contact_structure": "C49", "contact_space_group": "Cmcm", "spin": "none, so any magnetic order is left out", "terminating_element": null, "segregated_element": null, "method": "Periodic cells of alternating semiconductor and contact, each with two interfaces and its own orientation of the contact, which takes the strain. The learned potential PET-MAD chose each cell's endings and arrangement. The DFT code then relaxed all but the semiconductor's middle in r²SCAN (PAW, 480 eV). A barrier joins r²SCAN's Fermi level to the bulk's HSE06 band edges through the electrostatic potential in that middle. It and the interface energy are means of the cell's two interfaces. The interface energy is against the bulk semiconductor and the strained contact, whose strain energy is the learned potential's, at the chemical potentials given, which are in the middle of any range that is left free, and against the pure element for any added atoms. That with no reservoir has each cell at the potentials that favour it least, of those that the two crystals allow. A relaxation has settled once its forces are under 0.12 eV/Å and the next step promises under 0.03 eV, or once they are under 0.35 eV/Å and two steps have gained under 0.03 eV.", "check_against_measurements": {"summary": "This method failed its comparison with measurements on such contacts. Against published electron barriers of 28 contacts on ZnO and β-Ga₂O₃, it was 0.57 eV off (root mean square), and 0.28 eV too low on average. The difference between two contacts was 0.75 eV off, which is worse than the 0.25 eV of predicting none, as it makes barriers vary with the metal far more than measured ones do. Compounds and interface energies are unchecked. That comparison came before the search was made to favour stoichiometric faces, and a rerun of most of its cases was still worse than predicting none. The calculated gaps of ZnO and β-Ga₂O₃ are only 2.50 and 4.19 eV, against a measured 3.35 (as quoted in Allen's thesis, University of Canterbury, 2008) and 4.88 (as quoted by Mock et al., Physical Review B 96, 245205, 2017), so hole barriers are probably too low. So these values are this method's, and aren't known to be a real contact's.", "properties": {}}, "notes": ["every interface is clean and at 0 K; the search lets the outer 3 to 4 Å of each crystal mix, which for a reactive metal can take up most or all of the contact, as that may be only 11 Å thick", "the search is short and can miss the lowest arrangement, and the barriers have no image lowering or band bending", "the k-mesh is shifted to leave out the zone's centre, so states at a band's very edge aren't sampled; a negative barrier means that the Fermi level lies in the band, and its size is rough", "in choosing the cells, any more or less O than a stoichiometric face has was priced at whichever end of the semiconductor's range of chemical potentials favours it least"], "caution": "Some of these results are doubtful; see the notes after them.", "electron_barrier_eV": -0.02, "hole_barrier_eV": 4.2, "hse06_band_gap_eV": 4.19, "interface_energy_J_per_m2": -0.61, "interface_energy_with_no_reservoir_J_per_m2": 1.05, "values_are": "means over the cells", "cells_without_a_result": 0, "barrier_standard_error_eV": 0.27, "barrier_standard_error_is": "from the 0.27 eV by which such a contact's cells usually scatter", "chemical_potentials_against_the_elements_eV": {"Ga": -2.61, "O": -1.74, "Zr": -0.99, "Si": -0.5}, "cells": [{"contact_face": "(001)", "contact_strains_percent": [4.2, -2.2], "area_angstrom2": 55.9, "formula": "Ga49O79Si28Zr16", "electron_barrier_eV": -0.02, "hole_barrier_eV": 4.2, "interface_energy_J_per_m2": -0.61, "rough_electron_barriers_at_the_semiconductors_upper_and_lower_faces_from_the_field_in_its_middle_eV": [0.1, -0.14], "k_mesh": [4, 4, 1], "largest_force_eV_per_angstrom": 0.093, "relaxation_settled": true, "thickest_mixed_layer_angstrom": 0.9, "contact_atoms": 44, "contact_atoms_over_3.6_angstrom_from_the_semiconductors": 23, "structure_from_the_learned_potential": {"lattice_angstrom": [[4.557, 6.128, 0.0], [-4.557, 6.128, 0.0], [2.196, -0.595, 38.497]], "species": ["Si", "Si", "Zr", "Zr", "Si", "Si", "Si", "Zr", "O", "Zr", "Si", "Si", "O", "O", "O", "O", "O", "O", "Ga", "Ga", "Ga", "O", "O", "O", "Ga", "Ga", "Ga", "O", "O", "O", "O", "O", "O", "Ga", "Ga", "Ga", "O", "O", "O", "Ga", "Ga", "Ga", "O", "O", "O", "O", "O", "O", "Ga", "Ga", "Ga", "O", "O", "O", "Ga", "Ga", "Ga", "O", "O", "O", "O", "O", "O", "Ga", "Ga", "Ga", "O", "O", "O", "Ga", "Ga", "Ga", "O", "O", "O", "O", "O", "O", "Ga", "Ga", "Ga", "O", "O", "O", "Ga", "Ga", "Ga", "O", "O", "O", "O", "O", "O", "Ga", "Ga", "Ga", "O", "O", "O", "Ga", "Ga", "Ga", "O", "O", "O", "O", "O", "O", "Ga", "Ga", "Ga", "O", "O", "O", "Ga", "Ga", "Ga", "O", "O", "O", "O", "O", "O", "Ga", "Ga", "Ga", "Ga", "O", "Ga", "O", "O", "Ga", "O", "O", "O", "O", "O", "O", "Si", "Zr", "Zr", "Ga", "Si", "Si", "Zr", "Zr", "Si", "Si", "Zr", "Zr", "Si", "Si", "Si", "Si", "Si", "Si", "Si", "Si", "Zr", "Zr", "Zr", "Zr", "Si", "Si", "Si", "Si", "Si", "Si", "Si", "Si", "Zr", "Zr"], "cartesian_positions_angstrom": [[-1.433, 1.983, -15.105], [0.94, 5.08, -15.081], [3.698, 5.251, -15.094], [1.304, 2.283, -14.894], [-0.462, 8.488, -14.829], [-2.564, 5.458, -14.709], [1.998, 6.697, -13.552], [1.464, 9.497, -13.214], [1.112, 1.873, -12.863], [-0.324, 5.401, -12.612], [-2.588, 6.778, -12.289], [3.037, 5.18, -12.019], [-1.486, 3.835, -11.89], [-0.184, 10.266, -11.814], [1.652, 4.302, -11.731], [-3.05, 6.318, -10.76], [3.1, 6.169, -10.683], [-0.048, 6.153, -10.702], [1.498, 3.353, -10.14], [-1.529, 3.307, -10.112], [-0.032, 9.466, -10.09], [1.481, 8.43, -10.106], [-1.542, 8.447, -9.984], [0.002, 2.339, -9.933], [1.486, 6.534, -9.55], [0.015, 0.463, -9.479], [-1.504, 6.56, -9.475], [-1.558, 4.665, -8.859], [0.024, 10.817, -8.842], [1.516, 4.676, -8.823], [3.026, 6.76, -8.17], [-3.029, 6.749, -8.149], [-0.003, 6.747, -8.143], [3.031, 4.854, -7.408], [0.006, 4.838, -7.402], [-3.04, 4.834, -7.407], [1.515, 9.037, -7.216], [-1.515, 9.057, -7.19], [-0.003, 2.922, -7.173], [3.034, 8.068, -6.804], [-3.035, 8.082, -6.8], [-0.002, 8.073, -6.797], [-1.519, 5.195, -6.287], [-0.002, 11.333, -6.284], [1.52, 5.214, -6.276], [3.035, 7.608, -5.053], [-0.0, 7.607, -5.05], [-3.037, 7.606, -5.054], [-1.519, 4.751, -4.484], [0.0, 10.878, -4.484], [1.519, 4.751, -4.484], [-1.519, 9.885, -4.196], [0.0, 3.757, -4.196], [1.519, 9.885, -4.196], [-1.519, 7.976, -3.866], [0.0, 1.848, -3.866], [1.519, 7.976, -3.866], [-1.519, 6.085, -3.178], [0.0, 12.213, -3.178], [1.519, 6.085, -3.178], [3.038, 8.141, -2.462], [0.0, 8.141, -2.462], [-3.038, 8.141, -2.462], [3.038, 6.251, -1.775], [0.0, 6.251, -1.775], [-3.038, 6.251, -1.775], [3.038, 4.341, -1.445], [0.0, 4.341, -1.445], [-3.038, 4.341, -1.445], [-1.519, 3.348, -1.156], [0.0, 9.476, -1.156], [1.519, 3.348, -1.156], [-1.519, 6.604, -0.616], [0.0, 0.476, -0.616], [1.519, 6.604, -0.616], [-1.519, 2.88, 0.616], [0.0, 9.008, 0.616], [1.519, 2.88, 0.616], [-1.519, 6.136, 1.156], [0.0, 0.008, 1.156], [1.519, 6.136, 1.156], [3.038, 5.143, 1.445], [0.0, 5.143, 1.445], [-3.038, 5.143, 1.445], [-1.519, 9.361, 1.775], [0.0, 3.233, 1.775], [1.519, 9.361, 1.775], [-1.519, 7.471, 2.462], [0.0, 1.343, 2.462], [1.519, 7.471, 2.462], [-1.519, 3.399, 3.178], [0.0, 9.527, 3.178], [1.519, 3.399, 3.178], [3.038, 7.636, 3.866], [0.0, 7.636, 3.866], [-3.038, 7.636, 3.866], [3.038, 5.727, 4.196], [0.0, 5.727, 4.196], [-3.038, 5.727, 4.196], [-1.519, 4.734, 4.484], [0.0, 10.861, 4.484], [1.519, 4.734, 4.484], [-1.515, 8.011, 5.058], [0.005, 1.881, 5.055], [1.512, 7.969, 5.077], [-1.517, 4.232, 6.247], [-0.017, 10.4, 6.274], [1.53, 4.312, 6.31], [-1.513, 7.566, 6.808], [0.013, 1.429, 6.809], [1.513, 7.514, 6.836], [-3.025, 6.551, 7.158], [3.057, 6.575, 7.221], [-0.02, 6.548, 7.268], [-3.043, 4.612, 7.349], [-0.01, 4.597, 7.386], [3.048, 4.657, 7.447], [1.505, 8.866, 8.157], [0.012, 2.742, 8.171], [-1.486, 8.878, 8.181], [-1.521, 4.776, 8.72], [-0.001, 10.951, 8.824], [1.598, 4.833, 8.978], [-1.545, 2.927, 9.518], [0.032, 9.105, 9.572], [1.604, 2.988, 9.608], [-1.469, 6.211, 9.804], [-3.002, 7.21, 9.858], [-0.004, 0.115, 9.981], [2.995, 7.195, 10.067], [0.059, 7.201, 10.162], [1.555, 6.09, 10.366], [-0.003, 3.385, 10.685], [1.545, 9.523, 10.722], [-1.436, 9.184, 10.892], [-1.378, 5.487, 11.548], [0.137, 11.868, 11.721], [1.152, 5.334, 12.047], [-0.19, 4.276, 12.101], [-1.079, 7.783, 12.461], [-3.126, 4.442, 12.489], [0.774, 1.182, 12.932], [0.836, 8.582, 14.183], [-1.48, 5.741, 14.381], [1.346, 5.785, 14.366], [-0.882, 2.876, 14.466], [1.985, 3.04, 14.472], [4.084, 6.088, 14.665], [-0.982, 7.749, 16.241], [-3.283, 4.666, 16.222], [0.772, 1.468, 16.194], [3.007, 4.447, 16.242], [-0.319, 4.8, 16.247], [1.935, 7.802, 16.178], [1.904, 3.006, 18.097], [4.192, 6.07, 18.068], [-1.556, 5.771, 18.051], [0.752, 8.813, 18.04], [-0.891, 2.782, 18.06], [1.395, 5.846, 18.074], [-0.99, 7.753, 19.871], [-3.27, 4.695, 19.868], [0.764, 1.428, 19.864], [3.045, 4.484, 19.858], [-0.352, 4.79, 19.893], [1.94, 7.83, 19.894], [1.909, 3.013, 21.637], [4.191, 6.06, 21.686], [-1.496, 5.768, 21.751], [0.732, 8.81, 21.705], [-0.909, 2.79, 21.732], [1.376, 5.842, 21.742]]}, "structure_relaxed_in_r2scan": {"lattice_angstrom": [[4.557, 6.128, 0.0], [-4.557, 6.128, 0.0], [2.208, -0.549, 38.468]], "species": ["Si", "Si", "Zr", "Zr", "Si", "Si", "Si", "Zr", "O", "Zr", "Si", "Si", "O", "O", "O", "O", "O", "O", "Ga", "Ga", "Ga", "O", "O", "O", "Ga", "Ga", "Ga", "O", "O", "O", "O", "O", "O", "Ga", "Ga", "Ga", "O", "O", "O", "Ga", "Ga", "Ga", "O", "O", "O", "O", "O", "O", "Ga", "Ga", "Ga", "O", "O", "O", "Ga", "Ga", "Ga", "O", "O", "O", "O", "O", "O", "Ga", "Ga", "Ga", "O", "O", "O", "Ga", "Ga", "Ga", "O", "O", "O", "O", "O", "O", "Ga", "Ga", "Ga", "O", "O", "O", "Ga", "Ga", "Ga", "O", "O", "O", "O", "O", "O", "Ga", "Ga", "Ga", "O", "O", "O", "Ga", "Ga", "Ga", "O", "O", "O", "O", "O", "O", "Ga", "Ga", "Ga", "O", "O", "O", "Ga", "Ga", "Ga", "O", "O", "O", "O", "O", "O", "Ga", "Ga", "Ga", "Ga", "O", "Ga", "O", "O", "Ga", "O", "O", "O", "O", "O", "O", "Si", "Zr", "Zr", "Ga", "Si", "Si", "Zr", "Zr", "Si", "Si", "Zr", "Zr", "Si", "Si", "Si", "Si", "Si", "Si", "Si", "Si", "Zr", "Zr", "Zr", "Zr", "Si", "Si", "Si", "Si", "Si", "Si", "Si", "Si", "Zr", "Zr"], "cartesian_positions_angstrom": [[-1.41, 2.02, -15.045], [0.937, 5.065, -15.036], [3.717, 5.308, -15.011], [1.32, 2.268, -14.872], [-0.418, 8.493, -14.794], [-2.562, 5.47, -14.711], [1.912, 6.808, -13.515], [1.474, 9.56, -13.183], [1.135, 1.932, -12.78], [-0.344, 5.47, -12.668], [-2.592, 6.803, -12.285], [3.048, 5.183, -12.043], [-1.478, 3.886, -11.846], [-0.181, 10.262, -11.736], [1.65, 4.335, -11.72], [-3.047, 6.33, -10.732], [3.103, 6.174, -10.67], [-0.05, 6.191, -10.662], [1.494, 3.356, -10.179], [-1.522, 3.323, -10.117], [-0.033, 9.455, -10.063], [1.494, 8.445, -9.998], [-1.555, 8.465, -9.899], [0.004, 2.356, -9.864], [1.487, 6.528, -9.592], [0.015, 0.468, -9.497], [-1.497, 6.564, -9.486], [-1.551, 4.665, -8.816], [0.022, 10.815, -8.798], [1.516, 4.672, -8.808], [3.036, 6.756, -8.143], [-3.032, 6.746, -8.12], [-0.008, 6.745, -8.103], [3.031, 4.865, -7.423], [0.007, 4.85, -7.42], [-3.04, 4.847, -7.408], [1.516, 9.055, -7.128], [-1.513, 9.072, -7.111], [-0.003, 2.939, -7.098], [3.036, 8.068, -6.808], [-3.035, 8.085, -6.806], [-0.002, 8.072, -6.794], [-1.518, 5.204, -6.262], [-0.003, 11.345, -6.258], [1.52, 5.218, -6.256], [3.036, 7.622, -5.03], [0.0, 7.62, -5.022], [-3.036, 7.622, -5.031], [-1.519, 4.751, -4.484], [0.0, 10.878, -4.484], [1.519, 4.751, -4.484], [-1.519, 9.885, -4.196], [0.0, 3.757, -4.196], [1.519, 9.885, -4.196], [-1.519, 7.976, -3.866], [0.0, 1.848, -3.866], [1.519, 7.976, -3.866], [-1.519, 6.085, -3.178], [0.0, 12.213, -3.178], [1.519, 6.085, -3.178], [3.038, 8.141, -2.462], [0.0, 8.141, -2.462], [-3.038, 8.141, -2.462], [3.038, 6.251, -1.775], [0.0, 6.251, -1.775], [-3.038, 6.251, -1.775], [3.038, 4.341, -1.445], [0.0, 4.341, -1.445], [-3.038, 4.341, -1.445], [-1.519, 3.348, -1.156], [0.0, 9.476, -1.156], [1.519, 3.348, -1.156], [-1.519, 6.604, -0.616], [0.0, 0.476, -0.616], [1.519, 6.604, -0.616], [-1.519, 2.88, 0.616], [0.0, 9.008, 0.616], [1.519, 2.88, 0.616], [-1.519, 6.136, 1.156], [0.0, 0.008, 1.156], [1.519, 6.136, 1.156], [3.038, 5.143, 1.445], [0.0, 5.143, 1.445], [-3.038, 5.143, 1.445], [-1.519, 9.361, 1.775], [0.0, 3.233, 1.775], [1.519, 9.361, 1.775], [-1.519, 7.471, 2.462], [0.0, 1.343, 2.462], [1.519, 7.471, 2.462], [-1.519, 3.399, 3.178], [0.0, 9.527, 3.178], [1.519, 3.399, 3.178], [3.038, 7.636, 3.866], [0.0, 7.636, 3.866], [-3.038, 7.636, 3.866], [3.038, 5.727, 4.196], [0.0, 5.727, 4.196], [-3.038, 5.727, 4.196], [-1.519, 4.734, 4.484], [0.0, 10.861, 4.484], [1.519, 4.734, 4.484], [-1.518, 7.985, 5.022], [0.002, 1.857, 5.027], [1.515, 7.954, 5.045], [-1.519, 4.215, 6.226], [-0.017, 10.358, 6.234], [1.519, 4.28, 6.274], [-1.52, 7.526, 6.794], [0.005, 1.401, 6.809], [1.516, 7.501, 6.837], [-3.036, 6.506, 7.057], [3.049, 6.526, 7.126], [-0.013, 6.515, 7.159], [-3.054, 4.574, 7.365], [-0.009, 4.572, 7.405], [3.039, 4.6, 7.439], [1.511, 8.849, 8.13], [0.004, 2.721, 8.133], [-1.52, 8.833, 8.121], [-1.522, 4.777, 8.706], [-0.024, 10.902, 8.757], [1.59, 4.786, 8.924], [-1.588, 2.918, 9.571], [0.026, 9.086, 9.632], [1.569, 2.91, 9.572], [-1.492, 6.2, 9.834], [-3.077, 7.11, 9.78], [-0.061, 0.021, 10.005], [2.973, 7.165, 9.978], [0.078, 7.136, 10.038], [1.558, 6.046, 10.342], [-0.014, 3.365, 10.648], [1.526, 9.529, 10.724], [-1.504, 9.022, 10.799], [-1.362, 5.461, 11.549], [-0.215, 11.488, 11.599], [1.165, 5.292, 12.013], [-0.169, 4.241, 12.095], [-1.08, 7.758, 12.53], [-3.189, 4.698, 12.522], [0.807, 1.459, 12.955], [0.875, 8.683, 14.152], [-1.44, 5.8, 14.453], [1.413, 5.864, 14.369], [-0.879, 2.943, 14.488], [2.006, 3.094, 14.455], [4.164, 6.128, 14.594], [-0.926, 7.817, 16.276], [-3.225, 4.72, 16.254], [0.823, 1.528, 16.191], [3.081, 4.534, 16.223], [-0.261, 4.856, 16.258], [1.916, 7.909, 16.174], [1.938, 3.046, 18.082], [4.229, 6.113, 18.07], [-1.492, 5.818, 18.076], [0.771, 8.879, 18.069], [-0.863, 2.839, 18.063], [1.431, 5.904, 18.067], [-0.951, 7.82, 19.917], [-3.231, 4.751, 19.896], [0.8, 1.49, 19.88], [3.076, 4.551, 19.891], [-0.29, 4.841, 19.913], [1.956, 7.898, 19.911], [1.929, 3.062, 21.687], [4.223, 6.098, 21.705], [-1.454, 5.814, 21.768], [0.757, 8.889, 21.747], [-0.89, 2.851, 21.729], [1.402, 5.908, 21.764]]}}], "notes_on_the_results": {"notes": ["in cell 1 the two interfaces together hold much more O than the semiconductor's formula gives, as the search could add and remove atoms; a real contact with less O to draw on could have another barrier", "at electron barriers under 0.31 eV the Fermi level is inside r²SCAN's own conduction band, whose electrons may hold the barrier up", "a negative interface energy may mean that the two crystals gain by reacting, or may come from where a free chemical potential was put in its range. The barrier is that of the arrangements found, and another search could give a different one", "the search could add or remove atoms at the chemical potentials given, as if from a reservoir, and the interface energy includes what that gained; had the two crystals been their only source, with pure elements left over, the same cells would give 1.05 J/m², or less if those elements reacted in turn", "the valence edge is the highest level on the k-mesh, without spin–orbit coupling, so the gap and the hole barrier may be a little over this method's converged values"]}, "run_times": ["structure search with the learned potential PET-MAD (172 atoms): 1,207 s on 16 vCPUs (AMD EPYC).", "r²SCAN relaxation (172 atoms): 417 s on 16 vCPUs (Intel Xeon).", "r²SCAN single point (172 atoms): 1,016 s on 16 vCPUs (Intel Xeon)."]}